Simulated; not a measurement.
{"material": "amorphous Sn₀.₈Ga₀.₂O₁.₉ on GaN", "family": "amorphous insulators on GaN and silicon carbide", "design": {"channel": "GaN", "host": "Sn", "guest": "Ga", "share": 0.2, "nitrogen": 0}, "what": "one cell of amorphous Sn₀.₈Ga₀.₂O₁.₉", "formula": "Ga8Sn32O76", "method": "Quenched from the melt with the learned potential PET-MAD, which also gave the vibrations, and relaxed with its cell in r²SCAN (our DFT code). The gap with vibrations is from one snapshot, so its difference from the gap at rest is noisy. A gap is at Γ. It passes over one filled level for every 20 anions, and up to as many empty ones that are spread over fewer than ten atoms. The optical permittivity is from r²SCAN in VASP.", "check_against_measurements": {"summary": "Barriers for holes were compared with 18 photoemission values from three groups, mostly of simple oxides on GaN. A change of insulator within one group's values was 0.63 eV off, against 1.03 eV for predicting no change, but among the metal oxides alone it was hardly better than predicting no change. Barriers for electrons failed the same check (1.6 eV off, no better than no change), and oxynitrides, the interface's own dipole and the other properties are unchecked.", "properties": {"barrier for holes": {"bar": "missed, with an error in a change of 0.63 eV, where 0.5 was allowed and predicting no change gives 1.03", "least_change_taken_as_resolved": "0.65 eV"}}, "failed": {"barrier for electrons": "an error in a change of 1.63 eV, against a bar of 0.50 and 1.60 for predicting no change"}}, "caveats": ["The hybrid's gaps of these glasses can miss those of real films by about 2 eV either way. Silica's is 9.9 eV against a measured 8.9 (Afanas'ev and Stesmans, 2000), and MgO's barriers on GaN are 2.3 eV for holes and 0.1 for electrons, against a measured 1.2 and 2.8 (Supardan and colleagues, 2019)."], "caution": "Some of these results are doubtful; see the notes after them.", "quench_ps": 15.0, "partly_crystallised": false, "density_g_cm3": 6.129, "optical_permittivity_zz": 4.152, "gap_ev": {"r2scan": 1.439, "hse06": 2.479, "dielectric_dependent_pbe0": 3.123, "dielectric_dependent_pbe0_with_vibrations": 2.908}, "cations": {"Ga": {"anions_around": 4.375, "median_bond_angstrom": 1.869}, "Sn": {"anions_around": 5.875, "median_bond_angstrom": 2.075}}, "largest_force_left_ev_angstrom": 0.041, "structure_from_learned_potential": {"lattice_angstrom": [[11.542, 0.0, 0.0], [0.0, 11.542, 0.0], [0.0, 0.0, 11.542]], "sites_fractional": [["O", 0.3057, 0.7486, 0.5432], ["Ga", 0.676, 0.0986, 0.1555], ["O", 0.4642, 0.1431, 0.8494], ["O", 0.5366, 0.0296, 0.1265], ["Sn", 0.9173, 0.908, 0.0729], ["O", 0.0974, 0.8924, 0.1019], ["Sn", 0.1106, 0.1689, 0.9658], ["O", 0.7505, 0.1878, 0.0474], ["Sn", 0.2525, 0.7662, 0.7016], ["O", 0.6481, 0.328, 0.6935], ["O", 0.7197, 0.0062, 0.518], ["Sn", 0.6526, 0.7237, 0.3075], ["O", 0.6824, 0.7299, 0.1381], ["Sn", 0.1761, 0.0288, 0.7171], ["O", 0.6179, 0.4617, 0.9405], ["O", 0.6175, 0.7558, 0.4794], ["Sn", 0.9543, 0.5249, 0.5725], ["Sn", 0.2131, 0.681, 0.4191], ["O", 0.7419, 0.9537, 0.1009], ["Sn", 0.3656, 0.6769, 0.1824], ["O", 0.7397, 0.1184, 0.306], ["O", 0.6305, 0.9449, 0.8822], ["O", 0.7833, 0.5592, 0.6247], ["O", 0.836, 0.8193, 0.9368], ["O", 0.4013, 0.3357, 0.6254], ["Sn", 0.9507, 0.8437, 0.6115], ["O", 0.3607, 0.6641, 0.8298], ["O", 0.1922, 0.0342, 0.8958], ["Sn", 0.0171, 0.264, 0.6567], ["O", 0.629, 0.9038, 0.3204], ["O", 0.0838, 0.787, 0.3383], ["Sn", 0.1273, 0.4517, 0.3147], ["O", 0.6021, 0.5712, 0.7571], ["O", 0.1669, 0.5007, 0.9992], ["O", 0.2519, 0.2659, 0.9459], ["O", 0.2599, 0.7287, 0.0555], ["O", 0.0936, 0.5486, 0.4523], ["Sn", 0.7772, 0.6599, 0.009], ["Sn", 0.2527, 0.8991, 0.0012], ["O", 0.4175, 0.5505, 0.0631], ["O", 0.6064, 0.7143, 0.9419], ["Sn", 0.7502, 0.4614, 0.7756], ["Sn", 0.9656, 0.1894, 0.1936], ["O", 0.7895, 0.3341, 0.8914], ["Ga", 0.5555, 0.371, 0.5606], ["Ga", 0.9595, 0.7192, 0.2688], ["Sn", 0.6963, 0.3568, 0.0465], ["O", 0.9254, 0.011, 0.2242], ["O", 0.0119, 0.1965, 0.8151], ["O", 0.8607, 0.2069, 0.5792], ["O", 0.9186, 0.7353, 0.1156], ["Ga", 0.1729, 0.8999, 0.2494], ["O", 0.9863, 0.5578, 0.254], ["O", 0.5418, 0.8314, 0.6772], ["Sn", 0.6944, 0.1586, 0.635], ["Ga", 0.4722, 0.2933, 0.2638], ["O", 0.781, 0.4984, 0.1076], ["O", 0.4284, 0.9598, 0.4302], ["O", 0.2969, 0.972, 0.1612], ["O", 0.5471, 0.0608, 0.6469], ["Ga", 0.4608, 0.5352, 0.4199], ["Sn", 0.6472, 0.6748, 0.6278], ["O", 0.2381, 0.5757, 0.2657], ["Sn", 0.7813, 0.9128, 0.8035], ["Sn", 0.4983, 0.5807, 0.8975], ["O", 0.9387, 0.9492, 0.7432], ["O", 0.5945, 0.282, 0.167], ["O", 0.0932, 0.3188, 0.218], ["O", 0.1496, 0.6275, 0.7412], ["O", 0.9819, 0.6922, 0.5518], ["O", 0.9521, 0.0435, 0.97], ["O", 0.8336, 0.5796, 0.8724], ["O", 0.5591, 0.5321, 0.5432], ["Sn", 0.2335, 0.1949, 0.2637], ["Sn", 0.1997, 0.6392, 0.908], ["O", 0.3131, 0.5283, 0.4783], ["O", 0.8267, 0.7855, 0.3363], ["O", 0.4841, 0.3779, 0.3954], ["O", 0.3951, 0.4191, 0.8731], ["O", 0.1257, 0.8821, 0.634], ["Sn", 0.4801, 0.9772, 0.7935], ["O", 0.891, 0.4165, 0.4358], ["Sn", 0.8342, 0.4827, 0.2737], ["Ga", 0.2703, 0.3845, 0.5392], ["O", 0.3326, 0.3332, 0.1805], ["Sn", 0.3089, 0.4104, 0.0278], ["O", 0.3268, 0.9359, 0.7143], ["Sn", 0.8579, 0.1777, 0.9074], ["O", 0.7639, 0.0962, 0.7836], ["O", 0.7774, 0.8017, 0.6688], ["O", 0.833, 0.3109, 0.2426], ["O", 0.1694, 0.0406, 0.3462], ["Sn", 0.8114, 0.2528, 0.4139], ["O", 0.2217, 0.3163, 0.3972], ["O", 0.4761, 0.8144, 0.165], ["Sn", 0.7971, 0.9594, 0.3572], ["O", 0.1298, 0.1271, 0.1364], ["O", 0.4891, 0.6346, 0.3018], ["O", 0.2961, 0.7923, 0.302], ["O", 0.9701, 0.1817, 0.3721], ["Sn", 0.5629, 0.9219, 0.5253], ["O", 0.1226, 0.3867, 0.6036], ["O", 0.9212, 0.408, 0.6987], ["Ga", 0.0471, 0.0605, 0.4447], ["O", 0.3996, 0.1498, 0.2899], ["O", 0.18, 0.8108, 0.8657], ["Sn", 0.5881, 0.8671, 0.0397], ["O", 0.4215, 0.9027, 0.9444], ["O", 0.7128, 0.5671, 0.3489], ["O", 0.6516, 0.252, 0.4862], ["Sn", 0.4442, 0.9668, 0.2611], ["O", 0.0793, 0.1117, 0.5905], ["O", 0.2301, 0.1938, 0.7161], ["Sn", 0.3664, 0.2659, 0.7907], ["O", 0.9702, 0.2565, 0.0314], ["O", 0.9401, 0.9458, 0.4672]]}, "structure_after_r2scan": {"lattice_angstrom": [[11.359, -0.23, -0.197], [-0.23, 11.411, -0.129], [-0.197, -0.129, 11.658]], "sites_fractional": [["O", 0.32, 0.7525, 0.5443], ["Ga", 0.6755, 0.1017, 0.1554], ["O", 0.4735, 0.1424, 0.8463], ["O", 0.532, 0.0313, 0.1258], ["Sn", 0.9075, 0.9021, 0.0782], ["O", 0.0889, 0.8925, 0.095], ["Sn", 0.1162, 0.1756, 0.9644], ["O", 0.7438, 0.1911, 0.0459], ["Sn", 0.2513, 0.7652, 0.6945], ["O", 0.6579, 0.3251, 0.6875], ["O", 0.716, 0.0019, 0.5151], ["Sn", 0.6485, 0.717, 0.3043], ["O", 0.6663, 0.7156, 0.1348], ["Sn", 0.1529, 0.0157, 0.7242], ["O", 0.6216, 0.4974, 0.9801], ["O", 0.6242, 0.7513, 0.4829], ["Sn", 0.9839, 0.5425, 0.5966], ["Sn", 0.2215, 0.6966, 0.4131], ["O", 0.7348, 0.9477, 0.1123], ["Sn", 0.3549, 0.677, 0.1764], ["O", 0.7395, 0.1185, 0.3068], ["O", 0.6387, 0.9503, 0.8842], ["O", 0.7982, 0.5676, 0.636], ["O", 0.8331, 0.8054, 0.941], ["O", 0.4072, 0.3271, 0.6268], ["Sn", 0.9436, 0.846, 0.6005], ["O", 0.3432, 0.647, 0.8127], ["O", 0.1696, 0.0242, 0.9018], ["Sn", 0.0302, 0.2638, 0.6644], ["O", 0.6186, 0.8951, 0.318], ["O", 0.0878, 0.8006, 0.3404], ["Sn", 0.1247, 0.455, 0.3337], ["O", 0.6103, 0.564, 0.7625], ["O", 0.1645, 0.4785, 0.9663], ["O", 0.2722, 0.2533, 0.9593], ["O", 0.2424, 0.7198, 0.0451], ["O", 0.1085, 0.5634, 0.4681], ["Sn", 0.7649, 0.6455, 0.0134], ["Sn", 0.2469, 0.8935, 0.9964], ["O", 0.4084, 0.5591, 0.0565], ["O", 0.5971, 0.7223, 0.9309], ["Sn", 0.7678, 0.4615, 0.7697], ["Sn", 0.9685, 0.1942, 0.1976], ["O", 0.772, 0.3371, 0.8922], ["Ga", 0.5634, 0.3674, 0.5574], ["Ga", 0.9564, 0.7236, 0.2796], ["Sn", 0.6955, 0.3626, 0.0495], ["O", 0.9267, 0.0156, 0.2217], ["O", 0.0053, 0.2028, 0.8222], ["O", 0.8699, 0.2062, 0.5809], ["O", 0.9084, 0.7324, 0.1285], ["Ga", 0.1687, 0.9091, 0.2414], ["O", 0.9893, 0.5645, 0.2715], ["O", 0.535, 0.8234, 0.6771], ["Sn", 0.6976, 0.1534, 0.6258], ["Ga", 0.4796, 0.295, 0.2643], ["O", 0.8025, 0.4921, 0.1152], ["O", 0.4288, 0.9649, 0.4268], ["O", 0.2944, 0.9737, 0.1528], ["O", 0.5452, 0.0559, 0.6436], ["Ga", 0.4692, 0.5359, 0.4197], ["Sn", 0.6543, 0.6741, 0.6347], ["O", 0.2323, 0.5808, 0.2691], ["Sn", 0.8048, 0.9233, 0.821], ["Sn", 0.4947, 0.5805, 0.89], ["O", 0.9659, 0.9528, 0.7388], ["O", 0.5981, 0.2868, 0.1684], ["O", 0.0942, 0.3308, 0.2181], ["O", 0.1174, 0.6236, 0.7182], ["O", 0.9515, 0.6956, 0.5238], ["O", 0.9048, 0.0245, 0.9505], ["O", 0.845, 0.5733, 0.8851], ["O", 0.5674, 0.531, 0.547], ["Sn", 0.2384, 0.203, 0.2634], ["Sn", 0.1827, 0.6284, 0.8915], ["O", 0.3225, 0.5285, 0.4775], ["O", 0.8201, 0.7873, 0.3363], ["O", 0.4877, 0.3758, 0.3996], ["O", 0.4071, 0.4131, 0.8768], ["O", 0.1253, 0.8697, 0.6163], ["Sn", 0.4856, 0.9737, 0.7909], ["O", 0.9024, 0.4228, 0.4438], ["Sn", 0.8356, 0.4829, 0.2852], ["Ga", 0.2819, 0.3867, 0.5407], ["O", 0.3386, 0.3434, 0.1845], ["Sn", 0.3121, 0.4101, 0.0277], ["O", 0.3169, 0.9397, 0.7212], ["Sn", 0.8476, 0.1842, 0.9077], ["O", 0.7716, 0.0959, 0.7713], ["O", 0.7822, 0.8136, 0.68], ["O", 0.8384, 0.3096, 0.2492], ["O", 0.1724, 0.0469, 0.3411], ["Sn", 0.8239, 0.2562, 0.4192], ["O", 0.2212, 0.3159, 0.4014], ["O", 0.4658, 0.8138, 0.152], ["Sn", 0.789, 0.9604, 0.3548], ["O", 0.1311, 0.1343, 0.1346], ["O", 0.4798, 0.6376, 0.3023], ["O", 0.2988, 0.8026, 0.2931], ["O", 0.9803, 0.187, 0.3747], ["Sn", 0.556, 0.9117, 0.5261], ["O", 0.1361, 0.3878, 0.6073], ["O", 0.937, 0.4116, 0.7056], ["Ga", 0.0549, 0.0632, 0.4423], ["O", 0.4028, 0.1512, 0.2879], ["O", 0.1716, 0.8004, 0.8526], ["Sn", 0.5821, 0.8674, 0.0344], ["O", 0.4165, 0.8992, 0.9367], ["O", 0.6984, 0.555, 0.3409], ["O", 0.6588, 0.2505, 0.4808], ["Sn", 0.4433, 0.9634, 0.2584], ["O", 0.0882, 0.1117, 0.5895], ["O", 0.2157, 0.191, 0.7428], ["Sn", 0.3728, 0.2599, 0.7883], ["O", 0.9697, 0.2456, 0.0318], ["O", 0.9361, 0.9534, 0.4636]]}, "notes_on_the_results": {"known_limit": "Against 12 measured cases on GaN and SiC, ten of this method's conduction edges were within about 0.8 eV, as often high as low. MgO's was about 3 eV too low, and that of an oxide of Al and Ti 1.5 eV too high. So a change in the barrier for electrons between insulators was no better than predicting none. "}, "run_times": ["r²SCAN and HSE06 on the channel's crystal in our DFT code (4 atoms): 11 s on 16 vCPUs (Intel Xeon).", "melt, quench and vibrations of the glass with PET-MAD, 6 runs (116 atoms): 1,945 to 2,359 s each on 4 vCPUs (AMD EPYC, Intel Xeon).", "r²SCAN relaxation of the glass in our DFT code, 6 runs (116 atoms): 123 to 520 s each on 16 vCPUs (AMD EPYC, Intel Xeon).", "levels of the glass in our DFT code, once with HSE06 and twice with dielectric-dependent PBE0, 6 runs (116 atoms): 634 to 884 s each on 16 vCPUs (Intel Xeon).", "melt and quench of the insulator on the channel with PET-MAD, 10 runs (293 atoms): 682 to 1,850 s each on 16 vCPUs (AMD EPYC, Intel Xeon).", "r²SCAN relaxation of the stack in our DFT code, 10 runs (383 atoms): 362 to 618 s each on 16 vCPUs (AMD EPYC, Intel Xeon)."]}